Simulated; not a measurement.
{"formula": "C12H20N2O6", "space_group": "P-1", "property": "spin–orbit splittings at the band edges", "method": {"name": "r²SCAN with spin–orbit coupling", "program": "dft", "known_error": "In our tests on 11 semiconductors with no atom heavier than tellurium, r²SCAN's split-off energies were typically 5% under the measured ones (in Carrier and Wei, arXiv:cond-mat/0403409), while its gaps are usually too narrow, and its spin splittings have had only one test against measurement (Sakano et al., arXiv:1205.3005)."}, "notes": ["The bands, and so the gap, were made self-consistent with spin–orbit coupling, with no atom moved.", "The crystal has an inversion, which with time reversal keeps every level twofold, so no band's spins are split.", "Coordinates of k are in the reciprocal axes of the conventional cell.", "The remaining notes are on the crystal's structure and ground state.", "In a crystal of molecules, the gap in r²SCAN+rVV10 was typically 35 to 45% narrower than by G₀W₀ in our tests."], "structure": {"cell": {"a": 5.677, "b": 6.339, "c": 9.747, "alpha": 77.91, "beta": 79.32, "gamma": 70.65}, "sites": [["C", "2i", 0.0186, 0.3382, 0.2438], ["C", "2i", 0.0377, 0.8243, 0.8333], ["C", "2i", 0.1545, 0.1554, 0.0318], ["C", "2i", 0.2276, 0.411, 0.1483], ["C", "2i", 0.4168, 0.924, 0.5129], ["C", "2i", 0.4197, 0.8283, 0.3835], ["H", "2i", 0.0193, 0.9899, 0.7689], ["H", "2i", 0.067, 0.196, 0.9352], ["H", "2i", 0.0772, 0.2627, 0.3483], ["H", "2i", 0.1413, 0.5107, 0.7406], ["H", "2i", 0.2296, 0.7587, 0.8598], ["H", "2i", 0.222, 0.0154, 0.5485], ["H", "2i", 0.2885, -0.0143, 0.0345], ["H", "2i", 0.2833, 0.6382, 0.3152], ["H", "2i", 0.421, 0.3501, 0.9534], ["H", "2i", 0.473, 0.7822, 0.5984], ["O", "2i", 0.2696, 0.6988, 0.4057], ["O", "2i", 0.3308, 0.5444, 0.1721], ["O", "2i", 0.4563, 0.134, 0.7297], ["N", "2i", 0.2853, 0.3172, 0.0323]], "relaxed_in": "r²SCAN+rVV10", "starting_structure": "a measured one from the Crystallography Open Database"}, "values": {"r²SCAN_gap_without_the_coupling_eV": 5.06, "r²SCAN_gap_with_the_coupling_eV": 5.06, "valence_top_at": "near k = (−0.21, 0.25, 0.41)", "conduction_bottom_at": "near k = (0.31, 0.06, 0.25)", "valence_spin_splitting_meV": 0, "valence_spin_splitting_coefficient_α_eV_Å": 0, "conduction_spin_splitting_meV": 0, "conduction_spin_splitting_coefficient_α_eV_Å": 0}, "ground_state": {"method": "r²SCAN+rVV10", "program": "dft", "energy_above_hull_meV_per_atom": 111, "magnetic_order": "none"}, "notes_on_the_results": {"notes": ["Without the coupling, neither edge is a threefold level that lies clear of the other bands, so no split-off energy is given.", "The remaining notes are on the crystal's structure and ground state.", "Its volume ends 7% smaller than in the measured structure from which it began. The calculation leaves out thermal and zero-point expansion."]}, "run_times": {"this_property": ["r²SCAN single point, 2 runs (40 atoms): 5 s (32 k-points) and 14 s (126 k-points) on 16 vCPUs (AMD EPYC).", "r²SCAN single point with band energies, 3 runs (40 atoms, 32 k-points): from 10 s (bands at 52 k-points) to 18 s (bands at 130 k-points) on 16 vCPUs (AMD EPYC), summing to 39 s.", "r²SCAN+SOC single point with band energies (40 atoms, 32 k-points, with a search for the band edges over many further k-points): 15 s on 16 vCPUs (AMD EPYC).", "Together these used 19 vCPU-minutes."]}}